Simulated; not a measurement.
{"formula": "Y6Ge2C", "space_group": "P2_1/c", "property": "plasma frequency and Fermi velocity", "method": {"name": "r²SCAN", "program": "The DFT code and BoltzTraP2 26.3.1", "known_error": "In our tests on 28 metals, its plasma frequencies missed the measured ones by 13% in the median and were mostly too high, most of all in the magnets Fe and FeSn, at 1.7 and 2.6 times the measured."}, "notes": ["BoltzTraP2 interpolated the bands from 14741 irreducible k-points. The sums over the Fermi surface are at 300 K, without spin–orbit coupling. The plasma frequency is Drude's, unscreened. All electrons are taken to have one mean free path λ, which isn't calculated. Correlations that make electrons heavier are left out.", "These are the figures of the magnetic order that is given, and can change much with that order.", "The remaining notes are on the crystal's structure and ground state.", "r²SCAN can give a metal moments that are too large, or that the real one lacks, and can choose the wrong order."], "structure": {"cell": {"a": 6.355, "b": 7.513, "c": 11.311, "beta": 122.34}, "sites": [["Y", "4e", 0.1213, 0.0328, 0.2448], ["Y", "4e", 0.2038, 0.6968, 0.0542], ["Y", "4e", 0.3749, 0.1684, 0.0549], ["Ge", "4e", 0.313, 0.1105, 0.7512], ["C", "2a", 0, 0, 0]], "relaxed_in": "r²SCAN", "starting_structure": "a calculated one from the Alexandria database"}, "values": {"plasma_frequency_eV": 1.28, "rms_fermi_velocity_1e5_m_per_s": 1.54, "resistivity_times_mean_free_path_1e-16_ohm_m2": 56.0, "lowest_plasma_frequency_eV": 1.12, "highest_plasma_frequency_eV": 1.38, "resistivity_times_mean_free_path_along_best_axis_1e-16_ohm_m2": 49.0, "resistivity_times_mean_free_path_along_worst_axis_1e-16_ohm_m2": 68.3, "spin_polarisation_of_current_percent": 47}, "ground_state": {"method": "r²SCAN", "program": "dft", "energy_above_hull_meV_per_atom": 12, "magnetic_order": "ferromagnetic", "kind_of_order_is_decided_in_this_method": false}, "notes_on_the_results": {"notes": ["The plasma frequency is 1.38 eV at 26° from the normal to the bc plane, 1.32 along b and 1.12 at 6° from [10−1], with a root mean square of 1.28.", "The resistivity times λ is 49.0 × 10⁻¹⁶ Ω m² at 23° from the normal to the bc plane, 54.0 along b and 68.3 at 3° from [10−1], with a harmonic mean of 56.0.", "The mean plasma frequency is 1.09 eV for the majority spin and 0.65 eV for the minority spin, which add in squares. In these sums the two spins have 0.24 and 0.43 states per eV and atom, with root-mean-square velocities of 2.22 and 0.98 × 10⁵ m/s. With one relaxation time, the current's spin polarisation is 47%, in favour of the majority spin."]}, "run_times": {"this_property": ["r²SCAN single point with band energies, 52 runs (18 atoms, 200 k-points, spin-polarised): from 52 s (bands at 54 k-points) to 3.3 min (bands at 614 k-points) on 16 vCPUs, summing to 1.8 h.", "BoltzTraP2, band interpolation and Boltzmann transport, 5 runs (18 atoms, 15 bands): from 3 s (54 irreducible k-points) to 30 s (2,538 irreducible k-points) on 4 vCPUs (AMD EPYC), summing to 50 s.", "BoltzTraP2, band interpolation and Boltzmann transport, 2 runs (18 atoms, 15 bands): 2.1 min (7,020 irreducible k-points) and 12 min (14,741 irreducible k-points) on 32 vCPUs (Intel Xeon).", "Together these used 36 vCPU-hours."]}}